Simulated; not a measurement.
{"formula": "Cu2CoCrO4", "space_group": "P-3m1", "property": "band gap", "method": {"name": "HSE06, without phonons or spin–orbit coupling", "program": "dft", "known_error": "In our tests on 44 magnetic insulators of 3d metals, HSE06 missed the measured gap, mostly an edge of absorption, by 0.7 eV on average, and was usually too wide."}, "notes": ["Whether the gap is direct is judged in the zone of the magnetic cell, which is 4 times as large as the crystal's primitive cell and folds its bands.", "If this gap lies between the filled and the empty d levels of Co, HSE06 may overstate it, since in pyrite it sets such levels over 1 eV farther apart than GW does (Zhang and Jiang, 2021, Front. Chem. 9, 747972).", "Excitations within a partly filled d shell can absorb light far below this gap.", "The remaining notes are on the crystal's structure and ground state.", "r²SCAN binds monovalent Cu in oxides too weakly against divalent Cu and the metal, by about 0.1 eV for each Cu atom in our test against measurement. So it makes Cu₂O unstable against CuO and Cu, though the real one is stable.", "r²SCAN+U can choose the wrong magnetic order, or give one to a crystal that really has none."], "caution": "The crystal's structure or ground state is in some doubt; see the notes after the results.", "structure": {"cell": {"a": 2.898, "c": 11.349}, "sites": [["Cu", "2d", "1/3", "2/3", 0.2453], ["Co", "1a", 0, 0, 0], ["Cr", "1b", 0, 0, 0.5], ["O", "2d", "1/3", "2/3", 0.0841], ["O", "2d", "1/3", "2/3", 0.4078]], "relaxed_in": "r²SCAN+U (U = 2.3 eV on Co and 1 eV on Cr)", "starting_structure": "a calculated one from the Open Quantum Materials Database"}, "values": {"band_gap_eV": 2.54, "gap_type": "indirect", "least_direct_gap_eV": 2.61, "sizes_of_the_largest_moments_within_atomic_spheres_μB": {"Cr": 2.43}}, "ground_state": {"method": "r²SCAN+U", "program": "dft", "energy_above_hull_meV_per_atom": 17, "band_gap_eV": 1.43, "magnetic_order": "antiferromagnetic"}, "notes_on_the_results": {"notes": ["The remaining notes are on the crystal's structure and ground state.", "A non-collinear magnetic order, of which none was calculated, is likely to be lower.", "In its magnetic order, a distortion strains the crystal by up to 0.2% and shifts atoms by up to 0.02 Å, which is averaged out in the structure that is given."]}, "run_times": {"this_property": ["HSE06 single point with band energies (32 atoms, 24 k-points, bands at 9 k-points, spin-polarised): 2.3 min on 16 vCPUs (AMD EPYC)."]}}